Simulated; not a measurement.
{"formula": "Ag3AsS4", "space_group": "I-42m", "property": "effective masses", "method": {"name": "r²SCAN without spin–orbit coupling or phonons, as the bare bands' conductivity masses, averaged over each edge's carriers at 300 K", "program": "The DFT code and BoltzTraP2 26.3.1"}, "notes": ["A carrier's mass is the harmonic mean over directions.", "The distance to the next band is the least at one k-point, among the states within 0.1 eV of the edge.", "Coordinates of k are in the reciprocal axes of the conventional cell.", "The remaining notes are on the crystal's structure and ground state.", "r²SCAN puts Cu's and Ag's filled d levels too high, so such a compound's gap is typically 0.6 to 1.1 eV too narrow, and can close."], "caution": "Some of these results are doubtful; see the notes after them.", "values": {"electron_mass_mₑ": 0.18, "electron_masses_by_direction_mₑ": {"in the ab plane": 0.18, "along c": 0.19}, "electron_density_of_states_mass_mₑ": 0.17, "effective_density_of_conduction_states_at_300_K_per_cm3": 1.7e+18, "conduction_bottom_at": "Γ", "distance_to_the_next_conduction_band_eV": 1.91, "hole_mass_mₑ": 1.1, "hole_masses_by_direction_mₑ": {"in the ab plane": 0.95, "along c": 1.7}, "hole_density_of_states_mass_mₑ": 4.4, "effective_density_of_valence_states_at_300_K_per_cm3": 2.3e+20, "valence_top_at": "near k = (0.58, 0, 0)", "distance_to_the_next_valence_band_eV": 0.0}, "structure": {"cell": {"a": 5.726, "c": 11.098}, "sites": [["Ag", "2a", 0, 0, 0], ["Ag", "4d", 0, 0.5, 0.25], ["As", "2b", 0, 0, 0.5], ["S", "8i", 0.222, 0.222, 0.3851]], "relaxed_in": "r²SCAN", "starting_structure": "a calculated one from the Open Quantum Materials Database"}, "ground_state": {"method": "r²SCAN", "program": "dft", "energy_above_hull_meV_per_atom": 10, "magnetic_order": "none"}, "notes_on_the_results": {"notes": ["HSE06 puts the valence top at Γ, so the holes' masses may differ from these.", "The gap of these bands, 0.77 eV, is well under HSE06's with spin–orbit coupling, 1.48, so a light band's mass is probably too light.", "The remaining notes are on the crystal's structure and ground state.", "The crystal lies 10 meV per atom above another structure of this formula, a measured one (COD 1509825) in space group Pmn2_1."], "on_the_method": {"known_error": "These bands' gap is far from HSE06's, which our tests don't cover, and a light band's mass can then be off by a factor of two or more."}}, "run_times": {"this_property": ["r²SCAN single point with band energies, 3 runs (8 atoms, 147 k-points): from 7 s (bands at 1 k-point) to 19 s (bands at 116 k-points) on 4 vCPUs (AMD EPYC), summing to 36 s.", "r²SCAN single point with band energies, 4 runs (8 atoms, 147 k-points): from 9 s (bands at 260 k-points) to 12 s (bands at 320 k-points) on 16 vCPUs (AMD EPYC), summing to 43 s.", "BoltzTraP2, band interpolation and Boltzmann transport (8 atoms, 4 bands, 586 irreducible k-points): 18 s on 4 vCPUs (AMD EPYC).", "Together these used 15 vCPU-minutes."]}}